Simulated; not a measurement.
{"formula": "SrLa4Pt4", "space_group": "I4/m", "property": "relaxed structure and formation energy", "method": {"name": "r²SCAN", "program": "our DFT code", "known_error": "On alloys and other crystals with few anions or none in our tests, it missed measured formation enthalpies by 0.05 eV per atom and volumes by 1.5% on average. Its competing phases and elements may have used one too. Put on one zero, their energies agreed within 0.13 meV per atom in nine of ten, but about one magnetic run in fifty ended in another state."}, "notes": ["A learned potential took the relaxation's first steps, and DFT finished it. No distortion of lower symmetry was looked for, except any that an order of spins or orbitals brings, so the crystal may be unstable against one.", "The values with spin–orbit coupling rest on a further run, with no atom moved. All the others leave it out. In our tests on six compounds, our DFT code and VASP differed by 0.01 eV per atom on average in the coupling's effect on the formation energy.", "The hull is built from a list of measured and predicted phases of these elements, in the same method. Most of those were relaxed by a learned potential and then loosely by DFT, which in a few left the potential's cell as it was.", "In our tests the cohesive energies of 22 transition metals missed by 0.4 eV per atom on average, and a compound carries its elements' errors in proportion.", "The states at the Fermi level are averaged over about 0.1 eV.", "Our list of phases has no other structure of this formula, so none was compared."], "structure": {"cell": {"a": 9.663, "c": 5.933}, "sites": [["Sr", "2a", 0, 0, 0], ["La", "8h", 0.1793, 0.3896, 0], ["Pt", "8h", 0.111, 0.6927, 0]], "relaxed_in": "r²SCAN", "before_relaxation": {"source": "a calculated one from the Alexandria database", "space_group": "I4/m", "cell": {"a": 9.68, "c": 5.944}, "sites": [["Sr", "2a", 0, 0, 0], ["La", "8h", 0.1795, 0.391, 0], ["Pt", "8h", 0.1111, 0.6933, 0]]}}, "values": {"formation_energy_eV_per_atom": -1.103, "energy_above_hull_meV_per_atom": 31, "cohesive_energy_eV_per_atom": 5.57, "band_gap_eV": 0.0, "states_at_fermi_level_per_eV_per_atom": 0.65, "unenhanced_sommerfeld_coefficient_mJ_per_K2_per_mol_of_atoms": 1.53, "density_g_per_cm3": 8.53, "volume_Å3_per_atom": 30.77, "magnetic_order": "none", "formation_energy_with_spin_orbit_eV_per_atom": -1.055, "band_gap_with_spin_orbit_eV": 0.0, "states_at_fermi_level_with_spin_orbit_per_eV_per_atom": 0.63, "dimensions_of_bonding": 3, "is_polar": false, "nearest_neighbours_Å": {"La–Pt": 2.92, "Sr–Pt": 3.16}, "neighbours": {"Sr": "4 Pt at 3.16 Å [square]", "La": "5 Pt at 2.92 to 3.00 Å [square pyramid]", "Pt": "5 La at 2.92 to 3.00 Å and 1 Sr at 3.16 Å"}, "lowest_mixture_of_other_formulas": [{"formula": "LaPt", "space_group": "Cmcm", "share_of_atoms": 0.741, "formation_energy_eV_per_atom": -1.273, "structure_is_from": "the Materials Project"}, {"formula": "La4Pt3", "space_group": "R-3c", "share_of_atoms": 0.13, "formation_energy_eV_per_atom": -1.126, "structure_is_from": "Alexandria"}, {"formula": "Sr6Pt", "space_group": "Pnma", "share_of_atoms": 0.13, "formation_energy_eV_per_atom": -0.349, "structure_is_from": "Alexandria"}], "energy_above_that_mixture_meV_per_atom": 31}, "notes_on_the_results": {"notes": ["The formation energy is relative to fcc Sr (ferromagnetic in r²SCAN, unlike the real metal; the moments lower it by about 8 meV per atom), double hcp La and fcc Pt.", "The relaxed crystal is itself among the listed phases, one from Alexandria.", "No lower state came from starting with parallel or opposed spins. The first, coarse run had moments, which died in the relaxation."]}, "run_times": {"relaxation_and_ground_state": ["The learned potential PET-MAD, first guess at the structure, which DFT may not use (9 atoms): 15 s on 4 vCPUs (AMD EPYC).", "Our DFT code, r²SCAN single point, 8 runs (9 atoms): from 11 s (108 k-points, light settings) to 47 s (108 k-points, spin-polarised, light settings) on 4 vCPUs (AMD EPYC), summing to 4.0 min.", "Our DFT code, r²SCAN single point, 3 runs (18 atoms, 54 k-points, spin-polarised, light settings): 13 to 22 s each on 16 vCPUs (AMD EPYC), summing to 53 s.", "Our DFT code, r²SCAN relaxation (9 atoms, 160 k-points, spin-polarised, 6 steps): 31 s on 16 vCPUs (AMD EPYC).", "Our DFT code, r²SCAN single point with band energies (9 atoms, 160 k-points, bands at 112 k-points): 15 s on 16 vCPUs (AMD EPYC).", "Our DFT code, r²SCAN single point with density of states (9 atoms, 81 k-points, 648-point k-mesh for the density of states): 11 s on 16 vCPUs (AMD EPYC).", "Our DFT code, r²SCAN+SOC single point with density of states (9 atoms, 81 k-points, 648-point k-mesh for the density of states): 37 s on 16 vCPUs (AMD EPYC).", "Together these used 56 vCPU-minutes."]}}